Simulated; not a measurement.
{"formula": "RbNaPtH6", "space_group": "P312", "property": "effective masses", "method": {"name": "r²SCAN without spin–orbit coupling or phonons, as the bare bands' conductivity masses, averaged over each edge's carriers at 300 K", "program": "The DFT code and BoltzTraP2 26.3.1", "known_error": "In our tests against HSE06 with spin–orbit coupling, r²SCAN's mean masses were 8% off for the electrons of 12 semiconductors and 13% off for the holes of nine, which were mostly too light."}, "notes": ["A carrier's mass is the harmonic mean over directions.", "The distance to the next band is the least at one k-point, among the states within 0.1 eV of the edge.", "Spin–orbit coupling on its heavy atoms can change the masses markedly.", "Coordinates of k are in the reciprocal axes of the conventional cell.", "The remaining notes are on the crystal's structure and ground state.", "The gap in r²SCAN is typically 20 to 30% too narrow, by our tests.", "With spin–orbit coupling a gap in r²SCAN is usually too narrow, so it needn't be nearer the real one than the gap without."], "structure": {"cell": {"a": 5.372, "c": 5.612}, "sites": [["Rb", "1a", 0, 0, 0], ["Na", "1d", "1/3", "2/3", 0.5], ["Pt", "1f", "2/3", "1/3", 0.5], ["H", "6l", 0.4226, 0.0898, 0.6737]], "relaxed_in": "r²SCAN", "starting_structure": "a calculated one from the Alexandria database"}, "values": {"electron_mass_mₑ": 0.97, "electron_masses_by_direction_mₑ": {"in the ab plane": 1.3, "along c": 0.64}, "electron_density_of_states_mass_mₑ": 2.4, "effective_density_of_conduction_states_at_300_K_per_cm3": 9.3e+19, "conduction_bottom_at": "L", "distance_to_the_next_conduction_band_eV": 0.9, "hole_mass_mₑ": 1.9, "hole_masses_by_direction_mₑ": {"in the ab plane": 1.5, "along c": 4.2}, "hole_density_of_states_mass_mₑ": 2.7, "effective_density_of_valence_states_at_300_K_per_cm3": 1.1e+20, "valence_top_at": "near k = (0, 0, 0.33)", "distance_to_the_next_valence_band_eV": 0.0}, "ground_state": {"method": "r²SCAN", "program": "dft", "energy_above_hull_meV_per_atom": 69, "magnetic_order": "none"}, "run_times": {"this_property": ["r²SCAN single point with band energies, 2 runs (9 atoms, 81 k-points): 9 s (bands at 65 k-points) and 9 s (bands at 1 k-point) on 4 vCPUs (Intel Xeon).", "r²SCAN single point with band energies, 4 runs (9 atoms, 81 k-points): from 7 s (bands at 209 k-points) to 12 s (bands at 247 k-points) on 16 vCPUs (Intel Xeon), summing to 39 s.", "BoltzTraP2, band interpolation and Boltzmann transport (9 atoms, 3 bands, 481 irreducible k-points): 10 s on 4 vCPUs (AMD EPYC).", "Together these used 12 vCPU-minutes."]}}